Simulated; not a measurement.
{"formula": "HfMn2", "space_group": "P6_3/mmc", "property": "surface energy and work function", "of": {"face": "(1 0 -1 0)", "termination": "Mn, with 2 Hf at 0.11 Å beneath it as cut"}, "method": {"name": "r²SCAN on a slab", "program": "dft", "known_error": "In our r²SCAN tests on four faces of Fe and Ni, work functions were 0.25 to 1.0 eV too low, and Fe's mean surface energy matched measurement; other magnets' are untested."}, "notes": ["The slab was started in the crystal's magnetic order, and no other was tried at the face.", "The surface stress is rough: in our test on one face of a metal, it went from 0.8 to 1.9 N/m with the mesh and the thickness.", "The moments are sizes, for each element's outermost atoms, however deep those lie. Each is within a sphere whose radius is about 0.4 of its atom's shortest bond, so a change in that bond at the face changes the value by that alone.", "The cut breaks 37.1 Hf–Mn (3.00 to 3.05 Å), 9.3 Hf–Hf (3.26 Å) and 9.3 Mn–Mn (2.48 Å) bonds per nm², for the two new faces together.", "The slab is bare and stoichiometric. A learned potential (PET-OMat) chose its cut and starting positions, from which r²SCAN relaxed it. A reconstruction may have been missed, and no other thickness was tried.", "The values leave out spin–orbit coupling.", "The remaining notes are on the crystal's structure and ground state.", "A non-collinear magnetic order, of which none was calculated, may be lower.", "r²SCAN can give a metal moments that are too large, or that the real one lacks, and can choose the wrong order.", "r²SCAN's large moments on Mn made several metals' volumes over 5% too large in our tests."], "caution": "The crystal's structure or ground state is in some doubt; see the notes after the results.", "values": {"surface_energy_J_per_m2": 2.04, "work_function_eV": 3.95, "tensile_surface_stress_averaged_over_directions_N_per_m": -0.1, "outer_atoms_move_out_from_slab_middle_A": {"Mn": 0.12}, "moment_within_spheres_of_topmost_atoms_μB": {"Mn": 3.93}, "their_moment_within_spheres_in_the_crystal_μB": {"Mn": 3.1}}, "structure": {"cell": {"a": 5.154, "c": 8.262}, "sites": [["Hf", "4f", "1/3", "2/3", 0.0681], ["Mn", "2a", 0, 0, 0], ["Mn", "6h", 0.8289, 0.6578, 0.25]], "relaxed_in": "r²SCAN", "starting_structure": "a measured one from the Crystallography Open Database", "slab": {"atoms": 48, "thickness_A": 17.6, "surface_cell": {"a": 5.22, "b": 8.26, "gamma": 90.0}}}, "ground_state": {"method": "r²SCAN", "program": "dft", "energy_above_hull_meV_per_atom": 0, "magnetic_order": "antiferromagnetic"}, "notes_on_the_results": {"notes": ["The remaining notes are on the crystal's structure and ground state.", "Its volume ends 7% larger than in the measured structure from which it began, which is beyond the usual error.", "In its magnetic order, a distortion strains the crystal by up to 1.3% and shifts atoms by up to 0.06 Å, which is averaged out in the structure that is given."]}, "run_times": {"this_property": ["The learned potential PET-OMat, first guess at the structure, which DFT may not use (24 atoms): 10 s on 4 vCPUs (AMD EPYC).", "The learned potential PET-OMat, screening and relaxations of candidate slabs, 3 runs (at most 96 atoms): from 69 s (1 face) to 5.2 min (7 faces) on 16 vCPUs (AMD EPYC), summing to 7.9 min.", "r²SCAN relaxation in a fixed cell, 6 runs (spin-polarised, cell with vacuum): from 8.7 min (72 atoms, 16 k-points, 6 steps) to 26 min (72 atoms, 16 k-points, 7 steps) on 16 vCPUs, summing to 80 min.", "r²SCAN single point, 9 runs (spin-polarised): from 1.8 min (24 atoms, 616 k-points) to 28 min (72 atoms, 36 k-points, cell with vacuum) on 16 vCPUs, summing to 96 min.", "Together these used 49 vCPU-hours.", "These runs were for 6 cuts of its faces together."]}}